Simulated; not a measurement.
{"formula": "Ni3Ir", "space_group": "C2/m", "property": "optical response and colour of a metal", "method": {"name": "r²SCAN", "program": "dft", "known_error": "In our tests on 21 metals, its reflectance near 633 nm missed the measured one by 4 percentage points in the median, but by 19 to 28 in copper, TiN and AuAl₂, and in an earlier test by 38 in VN."}, "notes": ["The spectrum is that of independent particles, without local fields or spin–orbit coupling. The free electrons' damping isn't calculated, but taken as 0.1 eV. The transitions between bands are smeared by 0.1 eV, and their lifetimes, which would smooth peaks and dips, are left out.", "A reflectance is a flat surface's at normal incidence, and the colour is that of its mirror reflection in daylight. They and ε are means over polarisations. The film is free-standing and has that mean ε, and the sunlight is AM1.5G. The sphere is far smaller than the wavelength, and a value for a range is a mean over photon energy.", "These are the figures of the magnetic order that is given, and can change much with that order. The plasma energy and colour can be far off if the moments are false.", "The lowest plasmon is taken as the first energy at which ε₁ rises through zero with an ε₂ under 2, or under 5 if that zero is sharp.", "The remaining notes are on the crystal's structure and ground state.", "r²SCAN can give a metal moments that are too large, or that the real one lacks, and can choose the wrong order."], "values": {"unscreened_plasma_energy_of_free_electrons_eV": 5.48, "least_unscreened_plasma_energy_over_polarisations_eV": 3.86, "polarisation_of_plasmon_and_onset": "in the direction in which the crystal conducts best", "lowest_plasmon_eV": null, "interband_onset_eV": null, "reflectance_percent": {"450 nm": 70, "550 nm": 68, "633 nm": 70, "650 nm": 71}, "permittivity_at_633_nm": {"ε1": -15, "ε2": 28}, "interband_ε2": {"0.5 eV": 116, "0.75 eV": 91, "1 eV": 65, "1.25 eV": 50, "1.5 eV": 40, "2 eV": 27, "3 eV": 14, "5 eV": 5.0}, "plasmonic_quality_−ε1/ε2_at_633_nm": 0.54, "colour_CIELAB": {"L*": 86, "a*": 2, "b*": -1, "C*": 2}, "sunlight_absorbed_by_an_opaque_piece_percent": 27, "daylight_through_a_10_nm_film_percent": 15, "width_of_hyperbolic_range_eV": 0.0, "absorption_of_a_small_sphere_in_water_um2_per_um3": {"400 to 700 nm": 10, "700 to 1350 nm": 2.7}, "mean_interband_ε2_from_800_to_2500_nm": 70}, "structure": {"cell": {"a": 8.431, "b": 2.576, "c": 4.366, "beta": 100.57}, "sites": [["Ni", "2a", 0, 0, 0], ["Ni", "4i", 0.251, 0, 0.7544], ["Ir", "2d", 0, 0.5, 0.5]], "relaxed_in": "r²SCAN", "starting_structure": "a calculated one from the Alexandria database"}, "ground_state": {"method": "r²SCAN", "program": "dft", "energy_above_hull_meV_per_atom": 20, "magnetic_order": "ferromagnetic"}, "notes_on_the_results": {"notes": ["The DFT code found the electrons' ground state again for the spectrum, with its own PAW datasets, at the structure that an earlier build had relaxed. The spectrum's ε₁ includes, at each photon energy, the part from the empty bands above those that are summed, and from the atoms' cores where their datasets allow that.", "The free electrons' plasma energy is 5.48 eV (6.5 along b, 5.7 along c and 3.9 perpendicular to the bc plane). The plasmon is given for light polarised in the direction in which the crystal conducts best. That polarisation's ε₁ first rises through zero at 8.66 eV, but with an ε₂ of 3.3 that is too damped to count as a plasmon. With such a loss a zero counts only if its width is under a fifth of its energy, and this one's width is 5.90 eV. That polarisation has no plasmon up to 24 eV.", "For light polarised in the direction in which the crystal conducts best, the ε₂ of the transitions between bands is already over 1 at 0.3 eV, the lowest energy that is looked at, so no onset is given.", "At 633 nm, depending on the polarisation, the reflectance runs from 69 to 71%, a contrast of 2 points.", "The absorption of a small sphere of it in water has no strong, clear peak between 0.5 and 5 eV, but rises to 106 μm² per μm³ by 5 eV. The sphere's plasmon needs ε₁ near −3.5 and a small ε₂.", "From 0.37 eV to 0.60 eV, ε₁ is negative for one polarisation and positive for another. But to count as hyperbolic it has to be larger in size than ε₂ in both, and no such range is 0.05 eV wide. Within that stretch it comes nearest at 0.47 eV, where ε is −168 + 135i along b and 14 + 159i perpendicular to the bc plane.", "The remaining notes are on the crystal's structure and ground state.", "Another structure of this formula, one from Alexandria in space group Pnma, lies 6 meV per atom below the crystal."]}, "run_times": {"this_property": ["r²SCAN single point with independent-particle optics (4 atoms, 5,184 k-points, 36 empty bands, k·p interpolation between 2,592 of the k-points, spin-polarised): 4.0 min on 16 vCPUs (Intel Xeon)."]}}